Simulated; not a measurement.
{"material": "K₀.₅Na₀.₅Ta₀.₅Nb₀.₅O₃/AgTa₀.₅Nb₀.₅O₃ on K₀.₅Na₀.₅Ta₀.₅Nb₀.₅O₃(001)", "family": "junctions of perovskite oxides", "design": {"substrate": "K0.5Na0.5Ta0.5Nb0.5O3", "face": "001", "first": "K0.5Na0.5Ta0.5Nb0.5O3", "second": "AgTa0.5Nb0.5O3"}, "junction": "K₀.₅Na₀.₅Ta₀.₅Nb₀.₅O₃/AgTa₀.₅Nb₀.₅O₃ on K₀.₅Na₀.₅Ta₀.₅Nb₀.₅O₃(001)", "structure": "perovskite", "substrate": "K₀.₅Na₀.₅Ta₀.₅Nb₀.₅O₃", "face": "(001)", "method": {"program": "dft", "version": "0.2.0 for most permittivities and relaxations of superlattices", "settings": "PAW at 520 eV. Each layer is relaxed in r²SCAN as a strained bulk crystal. Its band edges are those of a dielectric-dependent hybrid, which is PBE0 with its share of exact exchange set once to the inverse of the layer's electronic permittivity in r²SCAN. r²SCAN adds the shifts from a finer k-mesh and from spin–orbit coupling. The potentials at the atoms of an r²SCAN superlattice line up the two layers, whose middles are held while the interfaces relax, and the barriers are the mean of its two interfaces'."}, "check_against_measurements": {"summary": "The barrier for holes was compared with five measured junctions (Schafranek et al., 2011; Treske et al., 2015; Baniecki et al., 2017; Kim et al., 2019; Hoffmann et al., 2026), which are too few for a verdict. Two of the five are photoemission values that their authors think 0.3 and 0.4 eV too small, and two more junctions were left out since laboratories disagree. Its mean error was 0.58 eV in a value, more than the measured values' mean size of 0.34 eV, and 0.43 eV in a change between two junctions, which beats predicting no change (0.73 eV) only through one of the five. Two barriers calculated as 1.1 eV were measured as 0.16 and 0.30 eV, and one calculated as −0.54 eV as 0.15 eV. HSE06, which hadn't been chosen beforehand, did better on the same five, with 0.37 eV in a value and 0.16 eV in a change. The barrier for electrons did worse than predicting no change, with a mean error of 1.2 eV on six junctions, whose values were derived from valence offsets and gaps, or from tunnelling fits that their authors call underestimates (Kim et al., 2017 and 2019; Cho et al., 2021). Alloys and the gaps are unchecked.", "properties": {"barrier for holes": {"bar": "missed, with too few cases, an error in a change of 0.43 eV, against a bar of 0.35 and 0.73 for predicting no change, and an error in a value of 0.58 eV, against a bar of 0.17", "least_change_taken_as_resolved": "0.75 eV"}}, "failed": {"barrier for electrons": "an error in a change of 0.83 eV, against a bar of 0.13 and 0.27 for predicting no change"}}, "warnings": "An alloy is one small ordered cell, the interfaces are undoped, and the atoms don't vibrate. Whether a layer could be grown, or would relax its strain, separate or take another structure, is untested. Each bulk layer keeps a centre of inversion, so a ferroelectric is calculated unpolarised. The superlattice's free planes can polarise. In five junctions with a titanate, barring their moves in the plane changed the r²SCAN line-up by up to 0.05 eV. Relaxed in the DFT code's r²SCAN, eleven alloys' lattice constants lay from 0.1% below to 0.8% above the interpolated ones, so an alloy's strains can be out by that much. Two B cations in equal amounts are in rock-salt order, whose gap may be far from a random alloy's. The layers share an AO plane at one interface and a BO₂ plane at the other, and the barriers are the mean of the two. Those planes leave no charge even where the cations' valences differ, so any electron gas is left out.", "definitions": "The barrier for electrons is the second layer's conduction edge less the first's, and that for holes is the first's valence edge less the second's. Of the four methods, the last is the result, and the only one that the check against measurements speaks of. The substrate only sets the lattice in the plane. Strain is positive under tension, against a lattice that in an alloy is interpolated linearly between calculated ones.", "barriers_from_the_first_layer_into_the_second_eV": {"r²SCAN": {"electrons": 0.035, "holes": -0.487}, "HSE06": {"electrons": 0.047, "holes": -0.361}, "dielectric-dependent hybrid": {"electrons": -0.051, "holes": -0.631}, "that hybrid with spin–orbit coupling": {"electrons": 0.02, "holes": -0.723}}, "calculated_alignment": "between straddling and staggered, as one barrier is under 0.1 eV", "layers": [{"material": "K₀.₅Na₀.₅Ta₀.₅Nb₀.₅O₃", "is_an_ordered_model_of_an_alloy": true, "strains_along_the_cell_vectors_in_the_plane_percent": [0.0, 0.0], "principal_strains_in_the_plane_percent": [0.0, 0.0], "strain_along_the_growth_percent": 1.02, "mean_bonds_A": {"Ta–O": 1.977, "Nb–O": 1.979}, "mean_B_O_B_angles_degrees": {"in the plane": 174.8, "across the plane": 175.6}, "electronic_permittivity_r2scan": 5.15, "share_of_exact_exchange": 0.194, "orbitals_of_the_edges_r2scan": {"valence": {"O 2p": 0.998}, "conduction": {"O 2p": 0.007, "Ta 5d": 0.426, "Nb 4d": 0.567}}, "gap_eV": {"r²SCAN": 2.35, "HSE06": 3.273, "dielectric-dependent hybrid": 3.536, "that hybrid with spin–orbit coupling": 3.46}, "structure_before_relaxing_A": {"symbols": ["O", "O", "O", "O", "O", "O", "O", "O", "O", "O", "O", "O", "Ta", "Nb", "Nb", "Ta", "K", "Na", "K", "Na"], "cell": [[5.569, 0.0, 0.0], [0.0, 5.569, 0.0], [0.0, 0.0, 7.876]], "positions": [[1.253025, 1.531475, -0.196894], [4.037525, 1.253025, 0.196894], [1.531475, 4.315975, -0.196894], [4.315975, 4.037525, 0.196894], [0.278459, 0.0, 1.969], [2.506041, 2.7845, 1.969], [1.253025, 1.531475, 4.134894], [4.037525, 1.253025, 3.741106], [1.531475, 4.315975, 4.134894], [4.315975, 4.037525, 3.741106], [-0.278459, 0.0, 5.907], [3.062959, 2.7845, 5.907], [0.0, 0.0, 0.0], [2.7845, 2.7845, 0.0], [0.0, 0.0, 3.938], [2.7845, 2.7845, 3.938], [2.7845, 0.0, 1.969], [0.0, 2.7845, 1.969], [2.7845, 0.0, 5.907], [0.0, 2.7845, 5.907]]}, "structure_after_relaxing_A": {"symbols": ["O", "O", "O", "O", "O", "O", "O", "O", "O", "O", "O", "O", "Ta", "Nb", "Nb", "Ta", "K", "Na", "K", "Na"], "cell": [[5.569, 0.0, 0.0], [0.0, 5.569, 0.0], [-7e-05, 5.1e-05, 7.956155]], "positions": [[1.326233, 1.457731, 7.881082], [4.135603, 1.351394, 0.002567], [1.433328, 4.217657, 7.953588], [4.242698, 4.11132, 0.075073], [0.044171, 0.060687, 1.986598], [2.71957, 2.743619, 1.991579], [1.32554, 1.459471, 4.05317], [4.134628, 1.349906, 3.975309], [1.434302, 4.219145, 3.980846], [4.24339, 4.10958, 3.902986], [5.524759, -0.060636, 5.969557], [2.849361, 2.825432, 5.964576], [-0.0, -0.0, 0.0], [2.7845, 2.7845, 0.0], [-3.5e-05, 2.5e-05, 3.978078], [2.784465, 2.784525, 3.978078], [2.789769, -0.005337, 1.988894], [0.01117, 2.773623, 1.9895], [2.779162, 0.005388, 5.967261], [-0.01124, 2.795428, 5.966656]]}}, {"material": "AgTa₀.₅Nb₀.₅O₃", "is_an_ordered_model_of_an_alloy": true, "strains_along_the_cell_vectors_in_the_plane_percent": [0.27, 0.27], "principal_strains_in_the_plane_percent": [0.27, 0.27], "strain_along_the_growth_percent": -0.1, "mean_bonds_A": {"Ta–O": 1.992, "Nb–O": 1.994}, "mean_B_O_B_angles_degrees": {"in the plane": 161.4, "across the plane": 161.1}, "electronic_permittivity_r2scan": 6.47, "share_of_exact_exchange": 0.154, "orbitals_of_the_edges_r2scan": {"valence": {"O 2p": 0.439, "Ag 4d": 0.556}, "conduction": {"Ta 5d": 0.409, "Nb 4d": 0.583}}, "gap_eV": {"r²SCAN": 1.899, "HSE06": 2.959, "dielectric-dependent hybrid": 2.854, "that hybrid with spin–orbit coupling": 2.757}, "structure_before_relaxing_A": {"symbols": ["O", "O", "O", "O", "O", "O", "O", "O", "O", "O", "O", "O", "Ta", "Nb", "Nb", "Ta", "Ag", "Ag", "Ag", "Ag"], "cell": [[5.569, 0.0, 0.0], [0.0, 5.569, 0.0], [0.0, 0.0, 7.842299]], "positions": [[1.253025, 1.531475, -0.196046], [4.037525, 1.253025, 0.196046], [1.531475, 4.315975, -0.196046], [4.315975, 4.037525, 0.196046], [0.278466, 0.0, 1.960575], [2.506034, 2.7845, 1.960575], [1.531475, 1.253025, 4.117195], [4.315975, 1.531475, 3.725103], [1.253025, 4.037525, 4.117195], [4.037525, 4.315975, 3.725103], [-0.278466, 0.0, 5.881724], [3.062966, 2.7845, 5.881724], [0.0, 0.0, 0.0], [2.7845, 2.7845, 0.0], [0.0, 0.0, 3.921149], [2.7845, 2.7845, 3.921149], [2.7845, 0.0, 1.960575], [0.0, 2.7845, 1.960575], [2.7845, 0.0, 5.881724], [0.0, 2.7845, 5.881724]]}, "structure_after_relaxing_A": {"symbols": ["O", "O", "O", "O", "O", "O", "O", "O", "O", "O", "O", "O", "Ta", "Nb", "Nb", "Ta", "Ag", "Ag", "Ag", "Ag"], "cell": [[5.569, 0.0, 0.0], [0.0, 5.569, 0.0], [3.5e-05, 0.138519, 7.846934]], "positions": [[1.230701, 1.688182, 7.616708], [4.017826, 1.232899, 0.229002], [1.551209, 4.47462, 7.617932], [4.338334, 4.019336, 0.230226], [0.326047, 0.035256, 1.960716], [2.458471, 2.818503, 1.962751], [1.553852, 1.304096, 4.153693], [4.335691, 1.62086, 3.694465], [1.233344, 4.086658, 4.152469], [4.015183, 4.403423, 3.693241], [5.242988, 0.103262, 5.886218], [3.110564, 2.889015, 5.884183], [-0.0, -0.0, -0.0], [2.7845, 2.7845, -0.0], [1.8e-05, 0.069259, 3.923467], [2.784518, 2.853759, 3.923467], [2.779559, 0.033992, 1.960908], [0.004958, 2.819767, 1.962559], [2.789476, 0.104526, 5.886026], [-0.004923, 2.887751, 5.884375]]}}], "superlattice": {"thicknesses_A": {"AgTa₀.₅Nb₀.₅O₃": 21.6, "K₀.₅Na₀.₅Ta₀.₅Nb₀.₅O₃": 25.9}, "atoms_held": [1, 3, 6, 8, 11, 14, 17, 20, 23, 26, 29, 31, 34, 36, 39, 42, 45, 48, 51, 53, 56, 59, 63, 66, 70, 73, 76, 79, 82, 85, 89, 92, 95, 98, 102, 105, 108, 111, 115, 118], "structure_before_relaxing_A": {"symbols": ["O", "O", "O", "O", "O", "O", "O", "O", "O", "O", "O", "O", "O", "O", "O", "O", "O", "O", "O", "O", "O", "O", "O", "O", "O", "O", "O", "O", "O", "O", "O", "O", "O", "Ta", "Ta", "Ta", "Nb", "Nb", "Nb", "Nb", "Nb", "Ta", "Ta", "Ta", "Ag", "Ag", "Ag", "Ag", "Ag", "Ag", "Ag", "Ag", "Ag", "Ag", "Ag", "O", "O", "O", "O", "O", "O", "O", "O", "O", "O", "O", "O", "O", "O", "O", "O", "O", "O", "O", "O", "O", "O", "O", "O", "O", "O", "O", "O", "O", "O", "O", "O", "O", "O", "O", "O", "O", "O", "O", "Ta", "Ta", "Ta", "Nb", "Nb", "Nb", "Nb", "Nb", "Nb", "Nb", "Ta", "Ta", "Ta", "K", "K", "K", "Na", "Na", "Na", "K", "K", "K", "K", "Na", "Na", "Na"], "cell": [[5.569, 0.0, 0.0], [0.0, 5.569, 0.0], [-0.000131, 0.381093, 47.436572]], "positions": [[1.230535, 1.930756, 47.206346], [1.230701, 1.688182, 7.616708], [1.230736, 1.826701, 15.463642], [4.017861, 1.371418, 8.075936], [4.017896, 1.509937, 15.92287], [1.551043, 4.717194, 47.20757], [1.551209, 4.47462, 7.617932], [1.551244, 4.613139, 15.464866], [4.338369, 4.157855, 8.07716], [4.338404, 4.296374, 15.924094], [0.326047, 0.035256, 1.960716], [0.326082, 0.173775, 9.80765], [0.326117, 0.312294, 17.654584], [2.458471, 2.818503, 1.962751], [2.458506, 2.957022, 9.809685], [2.458541, 3.095541, 17.656619], [1.553852, 1.304096, 4.153693], [1.553887, 1.442615, 12.000627], [1.553922, 1.581134, 19.847561], [4.335691, 1.62086, 3.694465], [4.335726, 1.759379, 11.541399], [4.335761, 1.897898, 19.388333], [1.233344, 4.086658, 4.152469], [1.233379, 4.225177, 11.999403], [1.233414, 4.363696, 19.846337], [4.015183, 4.403423, 3.693241], [4.015218, 4.541942, 11.540175], [4.015253, 4.680461, 19.387109], [5.242988, 0.103262, 5.886218], [5.243023, 0.241781, 13.733152], [3.110564, 2.889015, 5.884183], [3.110599, 3.027534, 13.731117], [3.110634, 3.166053, 21.578051], [-0.0, 0.0, -0.0], [3.5e-05, 0.138519, 7.846934], [7e-05, 0.277038, 15.693868], [2.784535, 2.923019, 7.846934], [2.78457, 3.061538, 15.693868], [1.8e-05, 0.069259, 3.923467], [5.3e-05, 0.207778, 11.770401], [8.8e-05, 0.346297, 19.617335], [2.784518, 2.853759, 3.923467], [2.784553, 2.992278, 11.770401], [2.784588, 3.130797, 19.617335], [2.779559, 0.033992, 1.960908], [2.779594, 0.172511, 9.807842], [2.779629, 0.31103, 17.654776], [0.004958, 2.819767, 1.962559], [0.004993, 2.958286, 9.809493], [0.005028, 3.096805, 17.656427], [2.789476, 0.104526, 5.886026], [2.789511, 0.243045, 13.73296], [5.564077, 2.887751, 5.884375], [5.564112, 3.02627, 13.731309], [5.564147, 3.164789, 21.578243], [1.326382, 1.83862, 23.493034], [1.326312, 1.838671, 31.449189], [1.326242, 1.838722, 39.405344], [4.135682, 1.732334, 23.570674], [4.135612, 1.732385, 31.526829], [4.135542, 1.732436, 39.482984], [4.135603, 1.351394, 0.002567], [1.433477, 4.598546, 23.56554], [1.433407, 4.598597, 31.521695], [1.433337, 4.598648, 39.47785], [4.242777, 4.49226, 23.64318], [4.242707, 4.492311, 31.599335], [4.242637, 4.492362, 39.55549], [4.242698, 4.11132, 0.075073], [0.04425, 0.441627, 25.554705], [0.04418, 0.441678, 33.51086], [0.04411, 0.441729, 41.467015], [2.719649, 3.124559, 25.559686], [2.719579, 3.12461, 33.515841], [2.719509, 3.124661, 41.471996], [1.325619, 1.840411, 27.621277], [1.325549, 1.840462, 35.577432], [1.325479, 1.840513, 43.533587], [4.134707, 1.730846, 27.543416], [4.134637, 1.730897, 35.499571], [4.134567, 1.730948, 43.455726], [1.434381, 4.600085, 27.548953], [1.434311, 4.600136, 35.505108], [1.434241, 4.600187, 43.461263], [4.243469, 4.49052, 27.471093], [4.243399, 4.490571, 35.427248], [4.243329, 4.490622, 43.383403], [5.524908, 0.320253, 21.581509], [5.524838, 0.320304, 29.537664], [5.524768, 0.320355, 37.493819], [5.524698, 5.889406, 45.449974], [2.84944, 3.206372, 29.532683], [2.84937, 3.206423, 37.488838], [2.8493, 3.206474, 45.444993], [7.9e-05, 0.38094, 23.568107], [9e-06, 0.380991, 31.524262], [-6.1e-05, 0.381042, 39.480417], [2.784579, 3.16544, 23.568107], [2.784509, 3.165491, 31.524262], [2.784439, 3.165542, 39.480417], [2.7845, 2.7845, -0.0], [4.4e-05, 0.380965, 27.546185], [-2.6e-05, 0.381016, 35.50234], [-9.6e-05, 0.381067, 43.458495], [2.784544, 3.165465, 27.546185], [2.784474, 3.165516, 35.50234], [2.784404, 3.165567, 43.458495], [2.789848, 0.375603, 25.557001], [2.789778, 0.375654, 33.513156], [2.789708, 0.375705, 41.469311], [0.011249, 3.154563, 25.557607], [0.011179, 3.154614, 33.513762], [0.011109, 3.154665, 41.469917], [2.779311, 0.386277, 21.579213], [2.779241, 0.386328, 29.535368], [2.779171, 0.386379, 37.491523], [2.779101, 0.38643, 45.447678], [5.557839, 3.176368, 29.534763], [5.557769, 3.176419, 37.490918], [5.557699, 3.17647, 45.447073]]}, "structure_after_relaxing_A": {"symbols": ["O", "O", "O", "O", "O", "O", "O", "O", "O", "O", "O", "O", "O", "O", "O", "O", "O", "O", "O", "O", "O", "O", "O", "O", "O", "O", "O", "O", "O", "O", "O", "O", "O", "Ta", "Ta", "Ta", "Nb", "Nb", "Nb", "Nb", "Nb", "Ta", "Ta", "Ta", "Ag", "Ag", "Ag", "Ag", "Ag", "Ag", "Ag", "Ag", "Ag", "Ag", "Ag", "O", "O", "O", "O", "O", "O", "O", "O", "O", "O", "O", "O", "O", "O", "O", "O", "O", "O", "O", "O", "O", "O", "O", "O", "O", "O", "O", "O", "O", "O", "O", "O", "O", "O", "O", "O", "O", "O", "O", "Ta", "Ta", "Ta", "Nb", "Nb", "Nb", "Nb", "Nb", "Nb", "Nb", "Ta", "Ta", "Ta", "K", "K", "K", "Na", "Na", "Na", "K", "K", "K", "K", "Na", "Na", "Na"], "cell": [[5.569, 0.0, 0.0], [0.0, 5.569, 0.0], [-0.000131, 0.381093, 47.436572]], "positions": [[1.198312, 1.951516, 47.190298], [1.230701, 1.688182, 7.616708], [1.189591, 1.862423, 15.491955], [4.017861, 1.371418, 8.075936], [3.976941, 1.463598, 15.919251], [1.521462, 4.691546, 47.329231], [1.551209, 4.47462, 7.617932], [1.598588, 4.652477, 15.456403], [4.338369, 4.157855, 8.07716], [4.392745, 4.241025, 15.894307], [0.265582, 0.040097, 1.957815], [0.326082, 0.173775, 9.80765], [0.272868, 0.305049, 17.647546], [2.5189, 2.737585, 1.967819], [2.458506, 2.957022, 9.809685], [2.514443, 3.186731, 17.639086], [1.596787, 1.26553, 4.149329], [1.553887, 1.442615, 12.000627], [1.540798, 1.596783, 19.692444], [4.387465, 1.679295, 3.729586], [4.335726, 1.759379, 11.541399], [4.331233, 1.90924, 19.457036], [1.181114, 4.04593, 4.117569], [1.233379, 4.225177, 11.999403], [1.210988, 4.3544, 19.839083], [3.958999, 4.46017, 3.691369], [4.015218, 4.541942, 11.540175], [3.988401, 4.716949, 19.476549], [5.249097, 0.087227, 5.885551], [5.243023, 0.241781, 13.733152], [3.096342, 2.88488, 5.881376], [3.110599, 3.027534, 13.731117], [2.966925, 3.118618, 21.586587], [-0.000893, 0.122316, -0.009367], [3.5e-05, 0.138519, 7.846934], [0.022084, 0.140921, 15.684366], [2.784535, 2.923019, 7.846934], [2.774593, 2.927172, 15.692099], [0.01974, 0.219072, 3.925504], [5.3e-05, 0.207778, 11.770401], [-0.000434, 0.234691, 19.610212], [2.766093, 2.992444, 3.918566], [2.784553, 2.992278, 11.770401], [2.788968, 3.031907, 19.606316], [2.77825, 0.107246, 1.950274], [2.779594, 0.172511, 9.807842], [2.776718, 0.246689, 17.648364], [-0.002376, 2.91046, 1.946549], [0.004993, 2.958286, 9.809493], [0.004578, 3.01767, 17.662461], [2.804228, 0.129699, 5.902429], [2.789511, 0.243045, 13.73296], [5.55017, 2.927062, 5.901532], [5.564112, 3.02627, 13.731309], [5.586004, 3.051416, 21.618622], [1.431515, 1.732812, 23.53103], [1.326312, 1.838671, 31.449189], [1.350512, 1.80525, 39.398708], [4.244078, 1.827467, 23.708738], [4.135612, 1.732385, 31.526829], [4.137293, 1.724013, 39.495167], [3.987041, 1.202806, 0.114235], [1.347005, 4.501911, 23.503653], [1.433407, 4.598597, 31.521695], [1.410216, 4.565037, 39.464786], [4.124091, 4.60391, 23.661922], [4.242707, 4.492311, 31.599335], [4.240553, 4.484234, 39.566326], [4.338194, 3.999703, 0.114309], [0.08038, 0.401061, 25.563207], [0.04418, 0.441678, 33.51086], [0.075351, 0.404903, 41.470235], [2.674303, 3.15777, 25.570075], [2.719579, 3.12461, 33.515841], [2.678729, 3.126107, 41.474814], [1.293423, 1.87013, 27.626874], [1.325549, 1.840462, 35.577432], [1.323545, 1.839296, 43.569203], [4.128623, 1.729389, 27.510347], [4.134637, 1.730897, 35.499571], [4.108017, 1.694768, 43.415028], [1.463644, 4.629893, 27.591752], [1.434311, 4.600136, 35.505108], [1.441516, 4.592288, 43.512897], [4.247481, 4.484441, 27.482419], [4.243399, 4.490571, 35.427248], [4.276164, 4.456205, 43.335513], [5.451116, 0.451525, 21.596427], [5.515578, 0.346307, 29.539661], [5.524768, 0.320355, 37.493819], [5.4485, 5.8526, 45.449277], [2.862718, 3.193938, 29.535726], [2.84937, 3.206423, 37.488838], [2.958156, 3.19617, 45.445979], [-0.003208, 0.291014, 23.580261], [9e-06, 0.380991, 31.524262], [0.002361, 0.434445, 39.480496], [2.802063, 3.07337, 23.585792], [2.784509, 3.165491, 31.524262], [2.787844, 3.216233, 39.483957], [2.782314, 2.895239, -0.006014], [0.000574, 0.300019, 27.550179], [-2.6e-05, 0.381016, 35.50234], [-0.002551, 0.465655, 43.463769], [2.771745, 3.09884, 27.553501], [2.784474, 3.165516, 35.50234], [2.803666, 3.240668, 43.458099], [2.786849, 0.335587, 25.572744], [2.789778, 0.375654, 33.513156], [2.787826, 0.404198, 41.463328], [0.018798, 3.013196, 25.582007], [0.011179, 3.154614, 33.513762], [0.046146, 3.296816, 41.469158], [2.773965, 0.291679, 21.617167], [2.781338, 0.370935, 29.543725], [2.779171, 0.386379, 37.491523], [2.769339, 0.453742, 45.426867], [5.54004, 3.094879, 29.542067], [5.557769, 3.176419, 37.490918], [5.579517, 3.350063, 45.429176]]}}, "run_times": ["r²SCAN relaxation of a strained layer in the DFT code, 4 runs (20 atoms): 39 to 97 s each on 16 vCPUs (AMD EPYC, Intel Xeon).", "r²SCAN bands and permittivity of a strained layer in the DFT code, 2 runs (20 atoms): 87 to 149 s each on 16 vCPUs (AMD EPYC, Intel Xeon).", "r²SCAN, HSE06, dielectric-dependent hybrid and spin–orbit levels of a strained layer in the DFT code, 2 runs (20 atoms): 115 to 132 s each on 16 vCPUs (AMD EPYC).", "r²SCAN relaxation of the superlattice (120 atoms): 465 s on 16 vCPUs (Intel Xeon)."]}